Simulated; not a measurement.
{"film": "amorphous In–Ga–Zn oxide (In:Ga:Zn = 1:3:6)", "defect": "one H in an oxygen vacancy", "method": "Plane-wave PAW DFT in VASP 6.6.1, with the potentials In_d, Ga_d_GW, Zn, O and H, at 450 eV, in a periodic amorphous cell of about 72 metal atoms, made self-consistent at the one k-point (¼, ¼, ¼). Each run begins with a rough one in PBEsol, which in a charged cell gives a BRMIX warning, as it starts from neutral atoms. Every run is a single point at a structure that r²SCAN relaxed in our DFT code, in a cell that a learned potential had quenched. A defect's structure is a minimum from a search about one site. It needn't be the lowest there, nor its charge the stable one. The cell has one defect for about 100 O, and a uniform background cancels any charge. Its O are matched to the perfect film's by the least movement, which also names any vacant site, and a distance from the defect is from the nearest of that site and its H. r²SCAN and LAK are meta-GGAs, and HSE06 is a screened hybrid. A hyperfine coupling, as ESR or ENDOR sees it, is between the cell's one unpaired electron and a nucleus, with the atoms at rest, scalar relativity and no spin–orbit coupling. It has an isotropic (Fermi contact) part and a dipolar one, and its principal values include both. The core's polarisation is included for O, and left out for the metals. The nuclear g-factors are 5.586 for ¹H, −0.758 for ¹⁷O, 1.231 for ¹¹⁵In, 1.344 for ⁶⁹Ga and 0.350 for ⁶⁷Zn, from PySCF's table. An atom's spin is that within its own sphere, so the atoms' spins add up to less than one, and H's small sphere holds only about 37% of a neutral H atom's. The spread is the share of the atoms over which the spin lies, by the participation ratio of their spins' sizes. The pattern's standard deviation is that in field of all the ESR lines together, resolved splittings included, from the couplings of all the cell's In, Ga and H, taken as those isotopes, over all directions, at a g of 2 and in a much greater field. It isn't one line's width, and where one nucleus gives most of it, ESR may see separate lines. In, Ga and Zn count as bonded to O within 2.65, 2.35 and 2.5 Å, and to H within 2.45, 2.2 and 2.25, and H to O within 1.3.", "film's_making": "The film is modelled by 8 cubic, periodic and stoichiometric cells of 154 atoms, with no surface and no hydrogen of their own. A learned potential cooled each from a melt, at 10 K/ps from 1,900 to 700 K, at no pressure. r²SCAN relaxed the cells to zero pressure, though a cube keeps a shear stress of about 1 GPa, and aged them: it put a vacancy (neutral, and +2) or a proton at each O, or a hydride beside each metal atom, relaxed, undid that and relaxed again, and kept any form that was over 0.04 eV lower with no O–O or metal–metal bond. A wider search can still find lower ones. A sputtered or ALD film isn't made so, and its structure may differ.", "known_errors": "Such a form is almost never the stable one, and many sites have none. Of about 2,100, 99% lay over the mean of the two neighbouring charges in HSE06, and a neutral H atom by 1.7 to 3.2 eV. In eight small radicals in r²SCAN, each element's largest principal values were on average within 3% of those of PySCF with all electrons. In another, whose spin lies in a p orbital of O, r²SCAN's isotropic part there was 50% too large, and HSE06's 4%. At a Zn with spin in its d shell, the core's term that is left out can exceed the isotropic coupling. In six defects' cells in r²SCAN, four k-points moved the largest isotropic coupling by at most 3%, though in three the gap closed, so a larger cell, which wasn't tried, might not hold the electron so. LAK's and HSE06's values are at r²SCAN's structure, and would differ at their own. No second code has repeated a film.", "lab_check": "Against the largest principal values at ten nuclei, of interstitial Zn in ZnSe, H in CaF₂, muonium in MgO and the radicals ZnH, GaO and InO, HSE06's median miss was 5%, with eight within 30%, which passes our bars of 15% and three quarters. r²SCAN's was 5%, and LAK's 6%. But the only Ga and In among them, in GaO and InO, were 46 and 68% too small in HSE06, 30 and 44% in r²SCAN, and 10 and 12% in LAK. We found no measured coupling of a vacancy, or in a film.", "series": "Hyperfine couplings: single H atoms in oxygen vacancies in amorphous In–Ga–Zn oxide (In:Ga:Zn = 1:3:6)", "cell": {"name": "cell 2, site 80", "atoms_with_no_defect": "In7 Ga21 Zn42 O84", "side_Å": 12.38, "film's_density_g/cm³": 5.44}, "charge": "0", "hydrogen_is": "H on metal", "metals_about_the_vacant_site_in_the_perfect_film": "InGaZn2", "atoms_within_4_Å_of_the_defect_or_described_below,_by_their_numbers_in_this_cell,_xyz_in_Å": "the vacant site: -0.35 0.25 0.13; H 153: 0.00 0.00 0.00; Ga 7: 1.38 0.05 0.97; Zn 37: -0.43 -1.53 -0.76; Zn 56: -0.38 1.91 -1.46; O 113: 0.72 -1.12 2.26; O 134: 2.71 -0.23 -0.27; O 77: -2.02 1.16 -1.90; In 2: -3.13 0.41 -0.19; O 136: -2.32 -1.48 -0.94; O 101: 0.75 -1.74 -2.26; O 88: 0.00 3.26 -0.14; O 119: 1.91 1.57 1.82; O 86: 1.27 1.50 -2.39; O 104: -0.90 -3.34 0.15; Zn 29: 2.89 1.51 -1.28; Ga 25: -0.79 -1.07 3.41; Zn 40: 0.53 -3.15 1.67; Zn 62: -1.35 3.61 1.17; O 83: 2.23 -2.92 0.45; Zn 35: 1.18 -0.09 -3.54; Zn 45: -2.55 1.51 2.87; Zn 66: 1.82 3.24 0.81; In 3: 2.82 -2.05 -1.51; O 149: -2.43 -0.36 3.27; Zn 64: -5.25 2.43 3.28; Zn 44: -1.98 0.86 -3.86; In 5: -5.76 -2.21 -0.56; O 70: -4.06 1.90 1.62", "about_this_form": ["In r²SCAN this form's highest filled level lies over the conduction edge or within 0.3 eV of it, so in a larger cell the band may take its electrons."], "electrons": "one more than O²⁻, OH⁻, H⁻ and H₂ need", "spin's_spread": {"r²SCAN": 0.038, "LAK": 0.036, "HSE06": 0.029}, "atom_with_the_most_spin_in_its_sphere": {"r²SCAN": "In 2", "LAK": "In 2", "HSE06": "In 2"}, "nuclei,_which_are_any_H_and_the_atoms_with_the_most_spin_or_contact_density": [{"nucleus": "¹H of atom 153", "neighbours_(and_how_many_O_each_metal_has)": "Ga at 1.69 Å (3 O), Zn at 1.76 Å (3 O); nearest O at 2.62 and 2.73 Å", "spin_in_s,_p_and_d": {"r²SCAN": "0.003 0.000 0.000", "LAK": "0.004 0.000 0.000", "HSE06": "0.003 0.000 0.000"}, "isotropic_coupling_MHz": {"r²SCAN": 13.7, "LAK": 14.6, "HSE06": 9.9}, "principal_values_MHz": {"r²SCAN": [11.3, 11.5, 18.3], "LAK": [12.1, 12.4, 19.2], "HSE06": [7.2, 7.4, 15.0]}}, {"nucleus": "¹¹⁵In of atom 2", "neighbours": "O at 2.12, 2.17, 2.19 and 2.52 Å; nearest metal Zn at 3.09 Å", "from_the_defect_Å": 2.81, "in_the_perfect_film": "O at 2.08, 2.10, 2.11, 2.14 and 2.63 Å; nearest metal Zn at 3.01 Å", "moved_from_there_Å": 0.28, "spin_in_s,_p_and_d": {"r²SCAN": "0.184 0.064 -0.003", "LAK": "0.198 0.069 -0.007", "HSE06": "0.217 0.063 0.000"}, "isotropic_coupling_MHz": {"r²SCAN": 5857, "LAK": 6101, "HSE06": 6263}, "principal_values_MHz": {"r²SCAN": [5794, 5797, 5979], "LAK": [6031, 6033, 6238], "HSE06": [6194, 6198, 6395]}}, {"nucleus": "¹⁷O of atom 70", "neighbours_(and_how_many_O_each_metal_has)": "Zn at 1.95 Å (4 O), Zn at 2.00 Å (4 O), Zn at 2.11 Å (4 O), In at 2.52 Å (4 O)", "from_the_defect_Å": 4.33, "in_the_perfect_film": "Zn at 1.99 Å (4 O), Zn at 2.08 Å (4 O), In at 2.11 Å (5 O), Zn at 2.22 Å (5 O)", "moved_from_there_Å": 1.09, "spin_in_s,_p_and_d": {"r²SCAN": "0.016 0.072 0.000", "LAK": "0.016 0.079 0.000", "HSE06": "0.018 0.070 0.000"}, "isotropic_coupling_MHz": {"r²SCAN": -147, "LAK": -150, "HSE06": -157}, "principal_values_MHz": {"r²SCAN": [-134, -134, -174], "LAK": [-137, -138, -176], "HSE06": [-142, -143, -186]}}, {"nucleus": "¹⁷O of atom 77", "neighbours_(and_how_many_O_each_metal_has)": "Zn at 1.85 Å (3 O), Zn at 1.98 Å (5 O), In at 2.17 Å (4 O)", "from_the_defect_Å": 2.78, "in_the_perfect_film": "Zn at 1.92 Å (4 O), Zn at 1.94 Å (5 O), In at 2.08 Å (5 O)", "moved_from_there_Å": 0.2, "spin_in_s,_p_and_d": {"r²SCAN": "0.008 0.053 0.000", "LAK": "0.008 0.057 0.000", "HSE06": "0.009 0.054 0.000"}, "isotropic_coupling_MHz": {"r²SCAN": -71.3, "LAK": -71.2, "HSE06": -74.9}, "principal_values_MHz": {"r²SCAN": [-61.0, -61.3, -91.5], "LAK": [-61.4, -61.6, -90.8], "HSE06": [-63.9, -64.2, -96.4]}}, {"nucleus": "⁶⁷Zn of atom 64", "neighbours": "O at 1.91, 1.93, 2.07 and 2.11 Å; nearest metal Zn at 2.88 Å", "from_the_defect_Å": 6.22, "in_the_perfect_film": "O at 1.87, 1.90, 2.10 and 2.14 Å; nearest metal Ga at 2.82 Å", "moved_from_there_Å": 0.64, "spin_in_s,_p_and_d": {"r²SCAN": "0.007 0.007 0.003", "LAK": "0.006 0.007 0.003", "HSE06": "0.006 0.007 0.002"}, "isotropic_coupling_MHz": {"r²SCAN": 29.6, "LAK": 27.6, "HSE06": 26.8}, "principal_values_MHz": {"r²SCAN": [27.6, 28.4, 32.6], "LAK": [25.6, 26.3, 30.9], "HSE06": [25.0, 25.6, 29.7]}}, {"nucleus": "⁶⁷Zn of atom 44", "neighbours": "O at 1.94, 1.97, 1.98, 2.16 and 2.37 Å; nearest metal Zn at 2.91 Å", "from_the_defect_Å": 4.36, "in_the_perfect_film": "O at 1.94, 1.96, 1.97, 2.27 and 2.28 Å; nearest metal Zn at 2.99 Å", "moved_from_there_Å": 0.13, "spin_in_s,_p_and_d": {"r²SCAN": "0.005 0.005 0.002", "LAK": "0.005 0.005 0.002", "HSE06": "0.005 0.005 0.001"}, "isotropic_coupling_MHz": {"r²SCAN": 23.7, "LAK": 22.3, "HSE06": 22.0}, "principal_values_MHz": {"r²SCAN": [22.4, 22.8, 25.9], "LAK": [21.0, 21.3, 24.5], "HSE06": [20.9, 21.1, 24.0]}}, {"nucleus": "¹¹⁵In of atom 5", "neighbours": "O at 2.08, 2.21, 2.23, 2.24, 2.25 and 2.25 Å; nearest metal Zn at 3.08 Å", "from_the_defect_Å": 5.99, "in_the_perfect_film": "O at 2.08, 2.20, 2.21, 2.26, 2.27 and 2.27 Å; nearest metal Ga at 3.07 Å", "moved_from_there_Å": 0.06, "spin_in_s,_p_and_d": {"r²SCAN": "0.002 0.000 0.000", "LAK": "0.001 0.000 0.000", "HSE06": "0.002 0.000 0.000"}, "isotropic_coupling_MHz": {"r²SCAN": 56.0, "LAK": 41.4, "HSE06": 45.5}, "principal_values_MHz": {"r²SCAN": [55.6, 55.9, 56.4], "LAK": [41.1, 41.3, 41.8], "HSE06": [45.1, 45.3, 46.0]}}], "ESR_pattern's_standard_deviation_mT": {"whole": {"r²SCAN": 601.1, "LAK": 626.1, "HSE06": 642.7}, "without_the_nucleus_that_adds_most": {"r²SCAN": 8.7, "LAK": 6.5, "HSE06": 6.6}}, "run_times": ["r²SCAN single point with spin, and hyperfine couplings, in VASP (154 atoms): 1,975 s on 16 vCPUs (AMD EPYC).", "LAK single point with spin, and hyperfine couplings, in VASP (154 atoms): 1,937 s on 16 vCPUs (AMD EPYC).", "HSE06 single point with spin, and hyperfine couplings, in VASP (154 atoms): 4,155 s on 32 vCPUs (AMD EPYC)."]}